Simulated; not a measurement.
{"formula": "MgZn4S5", "space_group": "P3m1", "property": "Pockels effect", "method": {"name": "r²SCAN perturbation theory for χ⁽²⁾, the Raman tensors, the Born charges and the vibrations at Γ, in a clamped cell at 0 K and at low optical frequency", "program": "The DFT code, with our own scripts for combining those by Veithen, Gonze and Ghosez's formula", "known_error": "In our tests on ten bulk crystals with gaps over 1.5 eV in r²SCAN, a main entry was typically 16% from the measured one and 0.6 to 1.3 times it, but three or four times off against films of AlN and GaN, and other entries were rougher."}, "notes": ["r is in Voigt's notation, with x along a and z along c. Symmetry gives the entries that aren't listed, and all change sign in the inverted crystal.", "Each largest value is over all polarisations of the light and directions of the field. The field's sense, which isn't given, is the one that makes r positive, and its parts' signs follow that.", "A field E changes the refractive index n by −n³rE/2.", "The remaining notes are on the crystal's structure and ground state.", "The gap in r²SCAN is typically 20 to 30% too narrow, by our tests."], "values": {"largest_r_pm_per_V": 1.23, "largest_n3r_pm_per_V": 13.8, "largest_n3r_over_the_permittivity_along_the_field_pm_per_V": 1.69, "of_the_largest_r": {"light_polarised": "along c", "field": "along c", "electrons_part_pm_per_V": 1.06, "ions_part_pm_per_V": 0.17, "clamped_permittivity_along_the_field": 8.17, "vibrations_that_give_most": [{"frequency_cm-1": 286, "part_pm_per_V": 0.15, "kinetic_energy": "63% on S, 25% on Zn and 11% on Mg"}, {"frequency_cm-1": 399, "part_pm_per_V": 0.12, "kinetic_energy": "51% on Mg and 44% on S"}, {"frequency_cm-1": 230, "part_pm_per_V": -0.09, "kinetic_energy": "48% on Zn, 32% on S and 19% on Mg"}]}, "r_pm_per_V": {"r33": 1.23, "r13": -0.7, "r51": -0.6, "r22": 0.41}, "electrons_parts_pm_per_V": {"r33": 1.06, "r13": -0.51, "r51": -0.51, "r22": 0.26}, "ions_parts_pm_per_V": {"r33": 0.17, "r13": -0.19, "r51": -0.09, "r22": 0.15}, "refractive_indices_for_light_polarised": {"across c": 2.244, "along c": 2.241}}, "structure": {"cell": {"a": 3.844, "c": 31.549}, "sites": [["Mg", "1a", 0, 0, 0], ["Mg", "1a", 0, 0, 0.2048], ["Zn", "1a", 0, 0, 0.4055], ["Zn", "1a", 0, 0, 0.6023], ["Zn", "1a", 0, 0, 0.7991], ["Zn", "1b", "1/3", "2/3", 0.1022], ["Zn", "1b", "1/3", "2/3", 0.3071], ["Zn", "1b", "1/3", "2/3", 0.5039], ["Zn", "1b", "1/3", "2/3", 0.7007], ["Zn", "1b", "1/3", "2/3", 0.8974], ["S", "1a", 0, 0, 0.1269], ["S", "1a", 0, 0, 0.3313], ["S", "1a", 0, 0, 0.5281], ["S", "1a", 0, 0, 0.725], ["S", "1a", 0, 0, 0.9221], ["S", "1b", "1/3", "2/3", 0.0283], ["S", "1b", "1/3", "2/3", 0.2331], ["S", "1b", "1/3", "2/3", 0.4297], ["S", "1b", "1/3", "2/3", 0.6266], ["S", "1b", "1/3", "2/3", 0.8233]], "relaxed_in": "r²SCAN", "starting_structure": "a calculated one from the Alexandria database"}, "ground_state": {"method": "r²SCAN", "program": "dft", "energy_above_hull_meV_per_atom": 18, "magnetic_order": "none"}, "notes_on_the_results": {"notes": ["The electrons' response keeps r²SCAN's own gap, which is about 2.8 eV on its k-mesh, though a mesh can miss the band edges. The cell is clamped, as above its acoustic resonances, so the part that a piezoelectric strain adds is left out.", "The product n³r is largest for about the same light and field as r.", "The ratio of n³r to the clamped permittivity along the field is largest for about the same light and field as r."]}, "run_times": {"this_property": ["r²SCAN DFPT Raman tensors and χ⁽²⁾ with their ground state (20 atoms, 36 k-points, 242-point k-mesh for the density and further k-points of its own for the field's response): 4.2 min on 16 vCPUs (AMD EPYC).", "r²SCAN DFPT Γ-point phonons, permittivity and Born charges with their ground state (20 atoms, 49 k-points, further k-points of its own for the field's response): 2.1 min on 16 vCPUs (AMD EPYC).", "Together these used 1.7 vCPU-hours."]}}